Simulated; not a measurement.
{"formula": "Ag6InGa2", "space_group": "P-1", "property": "Bader charges", "method": {"name": "r²SCAN, with Bader's analysis of the density", "program": "our DFT code", "known_error": "In our tests on over 100 crystals, our DFT code's and VASP's mean charges of an element differed by 0.01 e in the median, and by about 0.3 e at most, in perchlorates, where our DFT code's match a calculation with all the electrons."}, "notes": ["A Bader charge is not an oxidation state: in a salt it's usually smaller, and in an alloy it also counts how the atoms share the space.", "Our own script averages the atoms' charges, and gives any maximum of the density on a bond between two like atoms of a non-metal or metalloid to those atoms.", "Electrons between the atoms, as in an electride, count as an atom's unless the density has a maximum there."], "structure": {"cell": {"a": 5.09, "b": 5.361, "c": 7.036, "alpha": 78.44, "beta": 67.92, "gamma": 65.06}, "sites": [["Ag", "2i", 0.0279, 0.2306, 0.5652], ["Ag", "2i", 0.2298, 0.3853, 0.0959], ["Ag", "2i", 0.3971, 0.6536, 0.6732], ["In", "1a", 0, 0, 0], ["Ga", "2i", 0.4886, 0.8841, 0.2748]], "relaxed_in": "r²SCAN", "starting_structure": "a calculated one from the Alexandria database"}, "values": {"mean_charges_e": {"Ag": -0.12, "In": 0.36, "Ga": 0.2}, "mean_basin_volumes_Å3": {"Ag": 18.3, "In": 19.5, "Ga": 15.8}}, "ground_state": {"method": "r²SCAN", "program": "our DFT code", "energy_above_hull_meV_per_atom": 43, "magnetic_order": "none"}, "run_times": {"this_property": ["Our DFT code, r²SCAN single point with Bader charges (9 atoms, 600 k-points): 21 s on 16 vCPUs (AMD EPYC)."]}}